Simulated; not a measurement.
{"material": "amorphous SiO₂/largely crystalline HfO₂ with an oxide layer of 75% Y and 25% Ge", "family": "dipole layers between amorphous silica and largely crystalline hafnia", "design": {"dopant": "Y", "codopant": "Ge", "share": 25}, "added_cations_1e14_per_cm2": {"Ge": 1.81, "Y": 5.44}, "method": "Learned potentials made this structure. NEP89 quenched the two films, and PET-MAD relaxed them, and then, with every mass set to 25 u, melted the middle of the stack at 5000 K, held it at 3200 K for 4.5 ps, cooled it to 1400 K in 9 ps and then to 100 K, and relaxed it. r²SCAN at 500 eV (PAW, Γ point, dipole correction) then relaxed it for up to 12 steps, towards 0.12 eV/Å. Atoms tagged 0 stayed where the potentials put them, and those tagged 2 moved as one body. The undoped stacks' and crystalline oxides' values were calculated beforehand in the DFT code, with the same PAW files. A threshold shift is the vacuum step of a blank, which is the same stack with a layer of HfO₂, less this stack's.", "check_against_measurements": "This method missed its check: for six elements, differences between mean shifts were 0.32 V off, where 0.25 was allowed and predicting no change gives 0.44. That supports a large change's direction, and not its size. The other quantities are unchecked. No measured shift was compared for Ge. Measured with Y alone, in other stacks: −0.14 V for 0.1 nm of its oxide, and −0.22 V for 0.7 nm (Zheng et al., IEEE Transactions on Electron Devices, 2022).", "limits": "There is no silicon channel, gate metal or fixed charge, and the layer was put at the interface by hand. The potentials have no explicit long-range electrostatics. PET-MAD's energies favour large dipoles more than r²SCAN's do, so it probably exaggerates differences between layers. The slab's free faces can set its gap. The melt's height is fixed by an assumed volume for each oxide, which the added thickness mostly repeats.", "note": "This is one small glass. Its step scatters from glass to glass by 0.6 to 1.2 V, depending on the layer, so only the mean of many is a prediction. A state's shares are as the DFT code divides it among the atoms, and another division would give other shares.", "zero_of_the_shifts": "The blank only adds HfO₂ to HfO₂, which should shift nothing, yet its vacuum step lies 0.26 ± 0.05 V from that of the stack with no layer, for an unknown cause. So the zero of these shifts is unsure by about that much, and those from the blank were mostly more negative than the measured ones.", "threshold_shift_of_all_cells_V": {"mean": -0.322, "standard_error": 0.075, "cells": 128, "mean_from_the_stack_with_no_layer": -0.057}, "r2SCAN": {"vacuum_step_hafnia_less_silica_eV": -0.949, "slab_gap_eV": 4.262, "highest_filled_state_shares": {"Si": 0.0, "O": 0.95, "Hf": 0.04, "Y": 0.02, "Ge": 0.0}, "lowest_empty_state_shares": {"Si": 0.06, "O": 0.66, "Hf": 0.08, "Y": 0.12, "Ge": 0.08}, "threshold_shift_V": -1.072, "largest_force_left_eV_per_angstrom": 0.083, "dopants": {"Ge": {"effective_coordination_number": 3.92, "oxygen_bond_angstrom": 1.754, "share_of_its_oxygens_on_Si": 0.38, "share_of_its_oxygens_on_Hf": 0.25}, "Y": {"effective_coordination_number": 4.65, "oxygen_bond_angstrom": 2.231, "share_of_its_oxygens_on_Si": 0.29, "share_of_its_oxygens_on_Hf": 0.57}}, "Si_O_Si_bridges": 43, "oxygens_on_one_Si": 10, "O_O_bonds": 0}, "structure_from_the_learned_potentials": {"cell_angstrom": [10.5, 10.5, 29.0], "elements": "Si O O Si O O Si O O O O O O O O O O O Si Si O Si O O O O Si Si O O Si O O Si Si O Si O Si Si O O O O Si Si O O O O O O O Si Si O O O Si Si Si O O Si O O O Si O O O Si O Hf Hf O Hf O O O Hf O O Hf O O O O O O Hf Hf Hf O O O O Hf O Hf Hf O O Hf Hf O O Hf O Hf Hf O Hf O Hf O Hf O O O O O Hf O O Hf O O O Hf O O O O O O O O O O O Hf O Hf Y O O Y O O Ge Ge Y O O O O O Y O O Y Y O O", "tags": "110110010111001001101111011001000100010100000111100100100011011010001010111222122112212221121211222211121221122221121111221122121121211221221112111111111111111111111", "positions_angstrom": [[5.538, 2.029, 12.92], [3.669, 6.828, 9.718], [6.627, 9.704, 5.395], [9.666, 4.403, 11.881], [6.484, 5.976, 12.345], [6.718, 4.893, 7.589], [4.509, 2.993, 8.302], [5.911, 2.854, 9.083], [7.6, 8.615, 7.687], [10.471, 0.556, 12.764], [5.635, 3.48, 12.182], [7.209, 9.973, 9.992], [5.556, 5.339, 5.252], [1.045, 4.351, 5.913], [4.133, 9.531, 9.748], [8.348, 3.036, 8.253], [1.243, 9.675, 5.526], [8.221, 4.042, 12.55], [1.07, 6.168, 11.147], [0.204, 8.68, 6.303], [4.682, 8.182, 11.907], [7.467, 0.257, 11.361], [4.037, 1.649, 13.4], [0.977, 7.475, 10.155], [4.457, 6.346, 7.372], [6.101, 0.966, 11.816], [4.65, 8.039, 10.283], [7.862, 9.688, 6.472], [9.864, 2.401, 6.216], [1.492, 4.77, 10.331], [4.021, 10.445, 8.412], [7.293, 3.114, 5.804], [2.915, 6.08, 5.279], [0.686, 3.41, 9.838], [3.371, 5.82, 8.434], [4.822, 3.277, 6.723], [7.117, 3.914, 8.833], [8.946, 8.02, 9.731], [1.555, 5.878, 6.168], [6.654, 2.467, 15.692], [3.652, 4.265, 8.852], [3.831, 10.454, 5.292], [1.917, 5.953, 7.75], [3.85, 1.557, 8.501], [6.113, 4.17, 6.25], [10.35, 0.823, 11.138], [6.169, 7.682, 9.744], [10.026, 5.976, 11.698], [7.873, 9.712, 12.625], [1.891, 1.73, 6.145], [5.171, 9.845, 7.43], [0.893, 1.946, 10.593], [8.015, 0.734, 6.961], [0.844, 2.901, 6.649], [6.819, 4.535, 11.816], [9.223, 9.119, 5.794], [2.683, 10.059, 7.576], [0.941, 3.118, 8.263], [10.472, 8.569, 9.484], [7.464, 8.534, 9.281], [2.395, 0.167, 6.09], [2.039, 6.344, 12.432], [8.748, 1.218, 11.07], [8.362, 2.306, 6.782], [0.127, 9.958, 10.324], [4.749, 7.971, 5.373], [0.517, 7.113, 5.911], [4.431, 6.442, 5.758], [7.212, 4.677, 10.238], [0.293, 8.938, 7.91], [9.699, 3.778, 10.367], [5.069, 9.499, 5.831], [9.54, 7.741, 17.11], [8.528, 0.882, 17.203], [6.121, 2.537, 19.699], [3.742, 9.187, 21.928], [4.859, 7.438, 22.217], [6.224, 0.436, 23.69], [10.38, 7.317, 20.07], [3.74, 5.692, 21.929], [4.857, 0.437, 22.215], [10.148, 4.9, 15.264], [5.202, 5.933, 17.932], [7.523, 9.181, 23.318], [3.742, 2.189, 21.927], [5.397, 0.572, 19.975], [8.992, 5.684, 21.929], [6.268, 2.181, 21.731], [8.667, 0.431, 23.74], [1.846, 7.143, 15.086], [8.925, 6.064, 16.392], [2.274, 9.186, 23.322], [0.824, 5.549, 19.558], [3.418, 3.939, 23.741], [1.295, 8.64, 18.209], [4.928, 4.242, 20.081], [8.667, 3.93, 23.739], [4.856, 3.94, 22.215], [8.672, 7.433, 23.746], [7.519, 2.181, 23.316], [5.366, 5.725, 15.953], [4.719, 7.116, 14.579], [4.667, 9.274, 18.274], [2.271, 2.188, 23.317], [3.625, 4.537, 18.319], [0.975, 3.938, 23.691], [8.993, 9.181, 21.928], [9.794, 8.912, 18.831], [3.503, 0.875, 16.114], [10.111, 7.433, 22.22], [10.107, 3.933, 22.216], [1.022, 9.176, 21.738], [7.522, 5.682, 23.318], [10.282, 0.277, 20.044], [6.285, 9.12, 19.562], [3.423, 7.44, 23.748], [0.947, 1.86, 19.464], [10.195, 3.818, 20.125], [2.007, 3.681, 19.097], [7.474, 4.138, 19.988], [6.27, 9.179, 21.734], [6.23, 7.433, 23.691], [4.224, 0.735, 17.875], [2.549, 0.74, 18.972], [6.225, 3.936, 23.689], [2.271, 5.688, 23.321], [7.741, 2.023, 18.722], [1.018, 2.181, 21.733], [7.664, 5.241, 17.728], [8.874, 3.756, 18.543], [6.269, 5.683, 21.733], [7.864, 9.881, 18.494], [1.02, 5.682, 21.735], [10.152, 2.218, 17.92], [6.62, 1.989, 14.124], [3.417, 0.439, 23.74], [8.991, 2.18, 21.925], [1.602, 2.439, 14.769], [0.98, 7.432, 23.696], [0.976, 0.438, 23.69], [6.367, 1.15, 16.614], [6.491, 5.889, 19.555], [5.022, 7.492, 20.147], [10.107, 0.432, 22.216], [3.017, 8.03, 13.483], [9.799, 8.543, 14.319], [8.972, 0.692, 14.995], [1.709, 5.082, 14.614], [2.632, 6.238, 19.086], [10.109, 10.227, 17.243], [2.762, 1.146, 14.571], [9.314, 10.047, 13.718], [0.817, 8.81, 16.021], [10.23, 5.226, 17.933], [5.805, 3.83, 15.697], [8.212, 2.855, 16.16], [2.198, 9.988, 14.285], [0.265, 3.765, 12.86], [6.522, 7.649, 13.436], [7.214, 6.535, 15.305], [3.383, 4.908, 16.311], [9.92, 2.727, 14.568], [2.904, 8.452, 19.492], [4.702, 2.671, 18.211], [7.585, 7.547, 19.523]]}, "structure_after_r2SCAN": {"cell_angstrom": [10.5, 10.5, 29.0], "elements": "Si O O Si O O Si O O O O O O O O O O O Si Si O Si O O O O Si Si O O Si O O Si Si O Si O Si Si O O O O Si Si O O O O O O O Si Si O O O Si Si Si O O Si O O O Si O O O Si O Hf Hf O Hf O O O Hf O O Hf O O O O O O Hf Hf Hf O O O O Hf O Hf Hf O O Hf Hf O O Hf O Hf Hf O Hf O Hf O Hf O O O O O Hf O O Hf O O O Hf O O O O O O O O O O O Hf O Hf Y O O Y O O Ge Ge Y O O O O O Y O O Y Y O O", "tags": "110110010111001001101111011001000100010100000111100100100011011010001010111222122112212221121211222211121221122221121111221122121121211221221112111111111111111111111", "positions_angstrom": [[5.52, 2.157, 12.738], [3.679, 6.832, 9.709], [6.627, 9.704, 5.395], [9.675, 4.475, 11.827], [6.545, 6.124, 12.265], [6.718, 4.893, 7.589], [4.509, 2.993, 8.302], [5.909, 2.865, 9.086], [7.6, 8.615, 7.687], [10.473, 0.692, 12.677], [5.621, 3.658, 12.124], [7.18, 10.026, 9.913], [5.556, 5.339, 5.252], [1.045, 4.351, 5.913], [4.117, 9.529, 9.731], [8.348, 3.036, 8.253], [1.243, 9.675, 5.526], [8.231, 4.132, 12.498], [1.094, 6.229, 11.114], [0.204, 8.68, 6.303], [4.71, 8.248, 11.84], [7.48, 0.396, 11.22], [3.994, 1.754, 13.086], [1.004, 7.538, 10.133], [4.457, 6.346, 7.372], [6.131, 1.166, 11.595], [4.663, 8.048, 10.236], [7.862, 9.688, 6.472], [9.864, 2.401, 6.216], [1.52, 4.844, 10.288], [4.021, 10.445, 8.412], [7.293, 3.114, 5.804], [2.915, 6.08, 5.279], [0.711, 3.479, 9.82], [3.371, 5.82, 8.434], [4.822, 3.277, 6.723], [7.117, 3.914, 8.833], [8.953, 8.092, 9.762], [1.555, 5.878, 6.168], [6.686, 2.642, 15.484], [3.652, 4.265, 8.852], [3.831, 10.454, 5.292], [1.917, 5.953, 7.75], [3.85, 1.557, 8.501], [6.113, 4.17, 6.25], [10.382, 0.907, 11.057], [6.182, 7.699, 9.712], [10.051, 6.047, 11.66], [7.857, 9.894, 12.517], [1.891, 1.73, 6.145], [5.171, 9.845, 7.43], [0.94, 2.025, 10.563], [8.015, 0.734, 6.961], [0.844, 2.901, 6.649], [6.843, 4.666, 11.773], [9.223, 9.119, 5.794], [2.683, 10.059, 7.576], [0.941, 3.118, 8.263], [10.482, 8.619, 9.485], [7.471, 8.565, 9.275], [2.395, 0.167, 6.09], [2.08, 6.424, 12.379], [8.789, 1.296, 10.894], [8.362, 2.306, 6.782], [0.179, 10.02, 10.285], [4.749, 7.971, 5.373], [0.517, 7.113, 5.911], [4.431, 6.442, 5.758], [7.231, 4.738, 10.193], [0.293, 8.938, 7.91], [9.717, 3.863, 10.309], [5.069, 9.499, 5.831], [9.624, 8.044, 16.907], [8.65, 1.134, 17.019], [6.272, 2.825, 19.42], [3.911, 9.491, 21.647], [5.029, 7.742, 21.936], [6.394, 0.74, 23.408], [10.533, 7.607, 19.815], [3.91, 5.996, 21.647], [5.026, 0.741, 21.933], [10.218, 5.085, 15.08], [5.338, 6.191, 17.672], [7.692, 9.485, 23.036], [3.911, 2.494, 21.645], [5.546, 0.863, 19.693], [9.162, 5.988, 21.648], [6.438, 2.486, 21.45], [8.836, 0.735, 23.458], [1.887, 7.332, 14.967], [9.048, 6.378, 16.119], [2.444, 9.49, 23.04], [0.969, 5.844, 19.286], [3.587, 4.243, 23.46], [1.419, 8.908, 17.977], [5.078, 4.541, 19.814], [8.836, 4.234, 23.457], [5.026, 4.244, 21.933], [8.841, 7.737, 23.464], [7.689, 2.485, 23.034], [5.48, 5.935, 15.718], [4.776, 7.36, 14.447], [4.804, 9.55, 18.02], [2.441, 2.492, 23.036], [3.763, 4.806, 18.097], [1.145, 4.242, 23.409], [9.163, 9.485, 21.647], [9.918, 9.191, 18.622], [3.709, 1.027, 15.819], [10.28, 7.737, 21.939], [10.276, 4.237, 21.934], [1.192, 9.48, 21.456], [7.692, 5.986, 23.036], [10.421, 0.599, 19.772], [6.415, 9.403, 19.305], [3.593, 7.744, 23.466], [1.09, 2.151, 19.147], [10.334, 4.117, 19.84], [2.125, 3.976, 18.831], [7.612, 4.437, 19.7], [6.44, 9.483, 21.452], [6.399, 7.737, 23.41], [4.395, 1.008, 17.599], [2.678, 1.052, 18.658], [6.395, 4.24, 23.408], [2.441, 5.992, 23.039], [7.933, 2.305, 18.535], [1.188, 2.485, 21.452], [7.806, 5.525, 17.435], [9.018, 4.062, 18.27], [6.439, 5.987, 21.451], [8.0, 10.155, 18.279], [1.189, 5.986, 21.454], [10.298, 2.542, 17.575], [6.539, 1.999, 13.983], [3.587, 0.743, 23.458], [9.161, 2.484, 21.644], [1.727, 2.616, 14.677], [1.15, 7.736, 23.415], [1.146, 0.742, 23.409], [6.419, 1.385, 16.508], [6.636, 6.182, 19.283], [5.175, 7.772, 19.868], [10.277, 0.736, 21.934], [3.043, 8.195, 13.366], [9.81, 8.688, 14.165], [8.97, 0.863, 14.853], [1.81, 5.263, 14.495], [2.778, 6.524, 18.822], [10.264, 10.526, 17.046], [2.827, 1.304, 14.361], [9.304, 10.2, 13.604], [0.899, 9.056, 15.836], [10.356, 5.559, 17.676], [5.882, 4.028, 15.401], [8.236, 3.043, 15.924], [2.216, 10.161, 14.111], [0.3, 3.822, 12.752], [6.564, 7.866, 13.275], [7.304, 6.785, 15.078], [3.511, 5.131, 16.087], [10.056, 2.884, 14.53], [3.047, 8.728, 19.221], [4.826, 2.962, 17.956], [7.731, 7.833, 19.266]]}, "run_times": ["melt and quench of 2 cells with the learned potential PET-MAD, 64 runs (165 atoms): 2,286 to 6,324 s each on 4 vCPUs (AMD EPYC, Intel Xeon).", "r²SCAN relaxation, 128 runs (165 atoms): 93 to 1,275 s each on 16 vCPUs (AMD EPYC, Intel Xeon).", "HSE06 single point, 4 runs (165 atoms): 415 to 929 s each on 16 vCPUs (AMD EPYC, Intel Xeon)."]}